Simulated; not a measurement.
{"formula": "LiNbO3", "space_group": "R3m", "property": "Bader charges", "method": {"name": "r²SCAN, with Bader's analysis of the density", "program": "our DFT code", "known_error": "In our tests on over 100 crystals, our DFT code's and VASP's mean charges of an element differed by 0.01 e in the median, and by about 0.3 e at most, in perchlorates, where our DFT code's match a calculation with all the electrons."}, "notes": ["A Bader charge is not an oxidation state: in a salt it's usually smaller, and in an alloy it also counts how the atoms share the space.", "Our own script averages the atoms' charges, and gives any maximum of the density on a bond between two like atoms of a non-metal or metalloid to those atoms.", "The remaining notes are on the crystal's structure and ground state.", "In a wide-gap oxide of Ti, V, Nb, Ta, Mo or W, the gap in r²SCAN is typically 0 to 15% below the measured edge of absorption, by our tests."], "values": {"mean_charges_e": {"Li": 0.92, "Nb": 2.87, "O": -1.27}, "mean_basin_volumes_Å3": {"Li": 4.0, "Nb": 9.2, "O": 16.2}}, "structure": {"cell": {"a": 5.523, "c": 7.054}, "sites": [["Li", "3a", 0, 0, 0], ["Nb", "3a", 0, 0, 0.3956], ["O", "9b", 0.1604, 0.8396, 0.184]], "relaxed_in": "r²SCAN", "starting_structure": "a calculated one from the Alexandria database"}, "ground_state": {"method": "r²SCAN", "program": "our DFT code", "energy_above_hull_meV_per_atom": 102, "magnetic_order": "none"}, "notes_on_the_results": {"notes": ["The remaining notes are on the crystal's structure and ground state.", "The crystal lies 102 meV per atom above another structure of this formula, a measured one (COD 2101175) in space group R3c."]}, "run_times": {"this_property": ["Our DFT code, r²SCAN single point with Bader charges (5 atoms, 686 k-points): 12 s on 4 vCPUs (Intel Xeon)."]}}